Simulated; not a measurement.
{"formula": "Ca2Ti6O11N2", "space_group": "Cm", "property": "orbital make-up of the electronic states", "method": {"name": "r²SCAN, with Löwdin's projections of the states", "program": "our DFT code", "known_error": "In our tests on 61 crystals, our DFT code and VASP agreed within 0.05 eV on a centre and 1 point on a share nine times in ten, but another choice of orbitals often changes a share by 10 to 60% of itself, and typically moves a centre by 0.1 eV, or by 0.3 for an early metal's d and 0.7 for a metal's p."}, "notes": ["Our DFT code projects the states on free atoms' orbitals, made orthogonal by Löwdin's method, and our own script averages over energy, so counts and shares are approximate.", "A shell's centre is the mean energy of the middle 80% of its filled states, over all its element's atoms, and its marks are the means around their 10% and 90% points. Its count includes its share of the bonds, so a formally empty shell has one too.", "What a shell has below the lowest energy that is counted, as in the 2s bands of N, O and F, is left out, so its count can be short.", "Energies are from the valence-band top, and states are counted down to −12 eV. A shell may have gaps between its marks, so its centre is a mean and needn't be a level. Weight in a distant band can pull a mark far out, and the centre too.", "The shares of the highest filled and the lowest empty state are means over any states that are degenerate with them. Those within 0.3 eV can differ, since a flatter band nearby can outweigh that state.", "The rest of the states lies in shells that aren't named, such as most elements' outer s, or in no orbital, as between the atoms. Most metals' empty p shells aren't projected on, so their neighbours' counts and shares take in part of that weight.", "The empty d shell of Ca is projected on for the shares, and not for the counts.", "The d shell of Ca is wide enough to take in part of the neighbours' states, so its weight in the filled states can be too high.", "The remaining notes are on the crystal's structure and ground state.", "The gap in r²SCAN is typically 20 to 30% too narrow, by our tests."], "caution": "The crystal's structure or ground state is in some doubt; see the notes after the results.", "structure": {"cell": {"a": 14.824, "b": 3.735, "c": 9.497, "beta": 101.16}, "sites": [["Ca", "2a", 0, 0, 0], ["Ca", "2a", 0.0825, 0, 0.5377], ["Ti", "2a", 0.3088, 0, 0.0493], ["Ti", "2a", 0.3665, 0, 0.3762], ["Ti", "2a", 0.4213, 0, 0.6986], ["Ti", "2a", 0.6588, 0, 0.8742], ["Ti", "2a", 0.6914, 0, 0.2405], ["Ti", "2a", 0.7685, 0, 0.555], ["O", "2a", 0.1734, 0, 0.9176], ["O", "2a", 0.2284, 0, 0.2306], ["O", "2a", 0.2845, 0, 0.5771], ["O", "2a", 0.3792, 0, 0.922], ["O", "2a", 0.4074, 0, 0.2063], ["O", "2a", 0.5326, 0, 0.8315], ["O", "2a", 0.5893, 0, 0.1073], ["O", "2a", 0.6499, 0, 0.4153], ["O", "2a", 0.6758, 0, 0.6935], ["O", "2a", 0.7703, 0, 0.0481], ["O", "2a", 0.8881, 0, 0.706], ["N", "2a", 0.4688, 0, 0.5328], ["N", "2a", 0.8249, 0, 0.3929]], "relaxed_in": "r²SCAN", "starting_structure": "a calculated one from the Alexandria database"}, "values": {"filled_shells": {"Ti 3d": {"electrons_per_atom": 2.0, "centre_eV": -3.32, "lower_mark_eV": -4.9, "upper_mark_eV": -1.2}, "O 2p": {"electrons_per_atom": 4.9, "centre_eV": -2.94, "lower_mark_eV": -4.7, "upper_mark_eV": -1.2}, "N 2p": {"electrons_per_atom": 4.2, "centre_eV": -1.38, "lower_mark_eV": -3.7, "upper_mark_eV": -0.2}}, "shares_within_0.3_eV_of_the_valence_band_top_percent": {"N 2p": 56, "O 2p": 25, "Ti 3d": 14, "Ca 3d": 2, "the rest": 3}, "shares_within_0.3_eV_of_the_conduction_band_bottom_percent": {"Ti 3d": 89, "O 2p": 7, "N 2p": 2, "Ca 3d": 1, "the rest": 1}, "shares_of_the_highest_filled_state_percent": {"N 2p": 58, "O 2p": 21, "Ti 3d": 16, "Ca 3d": 3, "the rest": 2}, "shares_of_the_lowest_empty_state_percent": {"Ti 3d": 90, "O 2p": 5, "N 2p": 2, "Ca 3d": 2, "the rest": 1}}, "ground_state": {"method": "r²SCAN", "program": "our DFT code", "energy_above_hull_meV_per_atom": 88, "magnetic_order": "none"}, "notes_on_the_results": {"notes": ["The remaining notes are on the crystal's structure and ground state.", "Another structure of this formula, one from the Materials Project in space group Cm too but with its atoms arranged differently, lies 19 meV per atom below the crystal."]}, "run_times": {"this_property": ["Our DFT code, r²SCAN single point with density of states, 2 runs (21 atoms, 147 k-points, 1,350-point k-mesh for the density of states): 3.5 to 4.3 min each on 16 vCPUs (Intel Xeon).", "Of these, the runs added for the analysis of the shells (methods run: r²SCAN) used 56 vCPU-minutes.", "Of these, the runs added for the analysis of the band edges (methods run: r²SCAN) used 70 vCPU-minutes.", "A calculation may also rest on runs that weren't added for it."]}}